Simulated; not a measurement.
{"formula": "Ge3N4", "space_group": "P6_3/m", "property": "relaxed structure and ground state", "method": {"name": "rVV10", "program": "VASP 6.6.1", "in_general": "The crystal is relaxed with density functional theory in VASP, a plane-wave PAW code, using rVV10, a nonlocal van der Waals functional, with spin. DFT starts from a learned potential's guess (PET-MAD or PET-OMat) where that lies near the starting structure, and from the starting structure too where the guess goes far. A few collinear magnetic orders are tried wherever a moment survives, and the relaxation keeps the starting symmetry unless such an order lowers it. All this is at 0 K, for perfectly ordered crystals, without zero-point energy, spin–orbit coupling or a Hubbard U. VASP gives the energies, forces and stresses, and our own optimiser moves the atoms and the cell, with the stress corrected for the finite cutoff."}, "values": {"volume_Å3_per_atom": 12.94, "density_g_per_cm3": 5.02, "formation_energy_eV_per_atom": -0.008, "band_gap_eV": 1.48, "least_direct_gap_eV": 1.48, "magnetic_order": "none"}, "structure": {"cell": {"a": 8.169, "c": 3.135}, "sites": [["Ge", "6h", 0.1698, 0.4062, 0.25], ["N", "2c", "1/3", "2/3", 0.25], ["N", "6h", 0.3305, 0.304, 0.25]], "relaxed_in": "rVV10", "starting_structure": "a calculated one from the Materials Project", "before_relaxation": {"space_group": "P6_3/m", "cell": {"a": 8.051, "c": 3.084}, "sites": [["Ge", "6h", 0.1709, 0.4063, 0.25], ["N", "2c", "1/3", "2/3", 0.25], ["N", "6h", 0.3304, 0.3031, 0.25]]}}, "notes_on_the_results": {"notes": ["Relaxed Ge₃N₄: space group P6_3/m, 14 atoms in the primitive cell, 12.94 Å³ per atom, 5.02 g/cm³", "Neighbours: Ge has 4 N (1 at 1.86, 2 at 1.87 and 1 at 1.88 Å) [GeN₄ tetrahedron, angles 104 to 114°]. N1 has 3 Ge at 1.86 Å. N2 has 3 Ge (2 at 1.87 and 1 at 1.88 Å). The shortest Ge–Ge distance is 3.13 Å.", "Formation energy: −0.008 eV per atom, from Ge (space group Fd-3m) and N₂ molecules.", "Magnetism: no moments survive from a start with parallel spins.", "Band gap (rVV10): 1.48 eV, direct, at Γ."]}, "run_times": {"this_calculation": ["VASP, rVV10 single point, 2 runs (14 atoms): 72 s (54 k-points, spin-polarised, light settings) and 80 s (160 k-points) on 16 vCPUs (AMD EPYC).", "The learned potential PET-OMat, finite-difference Hessian to precondition DFT's relaxation (14 atoms): 11 s on 4 vCPUs (AMD EPYC).", "VASP, rVV10 relaxation (14 atoms, 54 k-points, 4 steps): 2.3 min on 16 vCPUs (AMD EPYC).", "VASP, rVV10 single point with band energies (14 atoms, 72 k-points, bands at 70 k-points): 2.2 min on 16 vCPUs (AMD EPYC).", "Together these used 1.9 vCPU-hours."]}}